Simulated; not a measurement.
{"formula": "Cs2Hg2SnBr4", "space_group": "I4/mmm", "property": "band gap", "method": {"name": "HSE06, without phonons or spin–orbit coupling, but for the values that name the coupling", "program": "dft", "known_error": "In our tests HSE06 closed several narrow gaps, of up to 0.3 eV, and an optical one of 0.75 eV. A zero can also be false where the real crystal has a lower symmetry."}, "notes": ["The calculation keeps the crystal's symmetry, so it could miss a gap that needs orbitals or charges to order, or atoms to pair."], "caution": "The crystal's structure or ground state is in some doubt; see the notes after the results.", "structure": {"cell": {"a": 8.544, "c": 8.591}, "sites": [["Cs", "4d", 0, 0.5, 0.25], ["Hg", "4e", 0, 0, 0.336], ["Sn", "2a", 0, 0, 0], ["Br", "8h", 0.2405, 0.2405, 0]], "relaxed_in": "r²SCAN+rVV10", "starting_structure": "a calculated one from the Alexandria database"}, "values": {"band_gap_eV": 0.0, "band_gap_with_spin_orbit_eV": 0.0}, "ground_state": {"method": "r²SCAN+rVV10", "program": "dft", "energy_above_hull_meV_per_atom": 27, "band_gap_eV": 0.0, "band_gap_with_spin_orbit_eV": 0.0, "magnetic_order": "none"}, "notes_on_the_results": {"notes": ["The valence and conduction bands overlap, by at least 0.06 eV.", "When HSE06 is made self-consistent with spin–orbit coupling, any gap is still under 0.05 eV.", "The remaining notes are on the crystal's structure and ground state.", "The ground state's bands, in r²SCAN+rVV10, touch or overlap only slightly, and that functional can close a real gap."]}, "run_times": {"this_property": ["HSE06 single point with band energies (9 atoms, 4×4×4 k-mesh, bands at 3 k-points): 25 s on 16 vCPUs (Intel Xeon).", "HSE06+SOC single point with band energies (9 atoms, 4×4×4 k-mesh, bands at 1 k-point): 2.0 min on 32 vCPUs (Intel Xeon).", "Together these used 71 vCPU-minutes."]}}